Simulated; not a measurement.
{"series": "Ions by the loss of NMe2 from Hf(NH2)₄₋ₙ(NMe2)ₙ, in the gas", "what_changes": "the number of NH2 ligands that NMe2 replaces, n", "about": "These values are gathered from the members' own records, and the series may have further members that aren't given here. A pair of members is compared in the methods that have both. The methods disagree on it if two put it in opposite orders, each by more than any stated margin, and it's otherwise too close to tell if one is within that margin. Signs are counted likewise. A percentage is null where the mean size is within the margin. Agreement between methods doesn't show that they're right.", "quantities": [{"quantity": "the threshold at 0 K of dissociative attachment, with the electron on what is lost, in eV", "methods_and_checks": ["A threshold is the least energy that an electron has to bring for the parts at rest, with no barrier or resonance calculated, and a negative one means that the step gives out energy. Single points in PySCF, in a triple-zeta basis with diffuse functions (quadruple zeta for CCSD(T)), on ωB97X-D3(BJ) structures, with a shared spin–orbit shift and, unless the value is vertical, zero-point energy. A member may never have been made. Each ion has the lowest form that any start reached. Other isomers weren't searched for, and may lie lower. Thresholds of attachment aren't checked against measurements."], "members": [{"member": "e⁻ + Hf(NH2)3(NMe2) → Hf(NH2)3 + NMe2⁻", "ωB97M-V": 3.6, "PBE0-D3(BJ)": 3.47, "r²SCAN-D4": 3.38, "B2GP-PLYP-D3(BJ)": 3.68, "CCSD(T)": 3.58}, {"member": "e⁻ + Hf(NH2)2(NMe2)2 → Hf(NH2)2(NMe2) + NMe2⁻", "ωB97M-V": 3.62, "PBE0-D3(BJ)": 3.48, "r²SCAN-D4": 3.39, "B2GP-PLYP-D3(BJ)": 3.68}, {"member": "e⁻ + Hf(NH2)(NMe2)3 → Hf(NH2)(NMe2)2 + NMe2⁻", "ωB97M-V": 3.64, "PBE0-D3(BJ)": 3.5, "r²SCAN-D4": 3.4, "B2GP-PLYP-D3(BJ)": 3.69}, {"member": "e⁻ + Hf(NMe2)4 → Hf(NMe2)3 + NMe2⁻", "ωB97M-V": 3.69, "PBE0-D3(BJ)": 3.55, "r²SCAN-D4": 3.44, "B2GP-PLYP-D3(BJ)": 3.73}], "agreement": {"margin": 0.05, "all methods": {"on_each_member's_sign": {"agree": 4, "disagree": 0}, "on_each_pair's_order": {"agree": 0, "disagree": 0, "too_close_to_tell": 6}}, "PBE0-D3(BJ) against ωB97M-V": {"on_each_member's_sign": {"agree": 4, "disagree": 0}, "on_each_pair's_order": {"agree": 2, "disagree": 0, "too_close_to_tell": 4}, "mean_difference": -0.138, "mean_absolute_difference_as_percent_of_the_mean_size": 3.8, "mean_absolute_difference_in_changes_between_members_as_percent_of_their_mean_size": null}, "r²SCAN-D4 against ωB97M-V": {"on_each_member's_sign": {"agree": 4, "disagree": 0}, "on_each_pair's_order": {"agree": 1, "disagree": 0, "too_close_to_tell": 5}, "mean_difference": -0.235, "mean_absolute_difference_as_percent_of_the_mean_size": 6.5, "mean_absolute_difference_in_changes_between_members_as_percent_of_their_mean_size": null}, "B2GP-PLYP-D3(BJ) against ωB97M-V": {"on_each_member's_sign": {"agree": 4, "disagree": 0}, "on_each_pair's_order": {"agree": 0, "disagree": 0, "too_close_to_tell": 6}, "mean_difference": 0.0575, "mean_absolute_difference_as_percent_of_the_mean_size": 1.6, "mean_absolute_difference_in_changes_between_members_as_percent_of_their_mean_size": null}}}, {"quantity": "the threshold at 0 K of dissociative ionisation, in eV", "methods_and_checks": ["A threshold is the least energy that an electron has to bring for the parts at rest, with no barrier or resonance calculated, and a negative one means that the step gives out energy. Single points in PySCF, in a triple-zeta basis with diffuse functions (quadruple zeta for CCSD(T)), on ωB97X-D3(BJ) structures, with a shared spin–orbit shift and, unless the value is vertical, zero-point energy. A member may never have been made. Each ion has the lowest form that any start reached. Other isomers weren't searched for, and may lie lower. The check that follows covers only the members that are marked as within it. On 16 measured thresholds of dissociative ionisation (of halomethanes, three hydrides and three carbonyls), ωB97M-V is off by a mean of 0.25 eV (2.1%), which passes the limit of 3% that was set beforehand, as do its trends."], "members": [{"member": "e⁻ + Hf(NH2)3(NMe2) → Hf(NH2)3⁺ + NMe2 + 2 e⁻", "ωB97M-V": 9.83, "PBE0-D3(BJ)": 9.66, "r²SCAN-D4": 9.62, "B2GP-PLYP-D3(BJ)": 9.92, "CCSD(T)": 9.94}, {"member": "e⁻ + Hf(NH2)2(NMe2)2 → Hf(NH2)2(NMe2)⁺ + NMe2 + 2 e⁻", "ωB97M-V": 9.65, "PBE0-D3(BJ)": 9.47, "r²SCAN-D4": 9.42, "B2GP-PLYP-D3(BJ)": 9.7}, {"member": "e⁻ + Hf(NH2)(NMe2)3 → Hf(NH2)(NMe2)2⁺ + NMe2 + 2 e⁻", "ωB97M-V": 9.52, "PBE0-D3(BJ)": 9.32, "r²SCAN-D4": 9.27, "B2GP-PLYP-D3(BJ)": 9.52}, {"member": "e⁻ + Hf(NMe2)4 → Hf(NMe2)3⁺ + NMe2 + 2 e⁻", "ωB97M-V": 9.38, "PBE0-D3(BJ)": 9.19, "r²SCAN-D4": 9.09, "B2GP-PLYP-D3(BJ)": 9.36}], "agreement": {"margin": 0.05, "all methods": {"on_each_member's_sign": {"agree": 4, "disagree": 0}, "on_each_pair's_order": {"agree": 6, "disagree": 0}}, "PBE0-D3(BJ) against ωB97M-V": {"on_each_member's_sign": {"agree": 4, "disagree": 0}, "on_each_pair's_order": {"agree": 6, "disagree": 0}, "mean_difference": -0.185, "mean_absolute_difference_as_percent_of_the_mean_size": 1.9, "mean_absolute_difference_in_changes_between_members_as_percent_of_their_mean_size": 6.8}, "r²SCAN-D4 against ωB97M-V": {"on_each_member's_sign": {"agree": 4, "disagree": 0}, "on_each_pair's_order": {"agree": 6, "disagree": 0}, "mean_difference": -0.245, "mean_absolute_difference_as_percent_of_the_mean_size": 2.6, "mean_absolute_difference_in_changes_between_members_as_percent_of_their_mean_size": 17.6}, "B2GP-PLYP-D3(BJ) against ωB97M-V": {"on_each_member's_sign": {"agree": 4, "disagree": 0}, "on_each_pair's_order": {"agree": 6, "disagree": 0}, "mean_difference": 0.03, "mean_absolute_difference_as_percent_of_the_mean_size": 0.4, "mean_absolute_difference_in_changes_between_members_as_percent_of_their_mean_size": 25.7}}}, {"quantity": "the threshold at 0 K of dissociative attachment, with the electron on what remains, in eV", "methods_and_checks": ["A threshold is the least energy that an electron has to bring for the parts at rest, with no barrier or resonance calculated, and a negative one means that the step gives out energy. Single points in PySCF, in a triple-zeta basis with diffuse functions (quadruple zeta for CCSD(T)), on ωB97X-D3(BJ) structures, with a shared spin–orbit shift and, unless the value is vertical, zero-point energy. A member may never have been made. Each ion has the lowest form that any start reached. Other isomers weren't searched for, and may lie lower. Thresholds of attachment aren't checked against measurements."], "members": [{"member": "e⁻ + Hf(NH2)3(NMe2) → Hf(NH2)3⁻ + NMe2", "ωB97M-V": 3.87, "PBE0-D3(BJ)": 3.72, "r²SCAN-D4": 3.7, "B2GP-PLYP-D3(BJ)": 3.82, "CCSD(T)": 3.66}, {"member": "e⁻ + Hf(NH2)2(NMe2)2 → Hf(NH2)2(NMe2)⁻ + NMe2", "ωB97M-V": 3.88, "PBE0-D3(BJ)": 3.73, "r²SCAN-D4": 3.69, "B2GP-PLYP-D3(BJ)": 3.84}, {"member": "e⁻ + Hf(NH2)(NMe2)3 → Hf(NH2)(NMe2)2⁻ + NMe2", "ωB97M-V": 3.94, "PBE0-D3(BJ)": 3.79, "r²SCAN-D4": 3.74, "B2GP-PLYP-D3(BJ)": 3.9}, {"member": "e⁻ + Hf(NMe2)4 → Hf(NMe2)3⁻ + NMe2", "ωB97M-V": 4.04, "PBE0-D3(BJ)": 3.85, "r²SCAN-D4": 3.76, "B2GP-PLYP-D3(BJ)": 3.98}], "agreement": {"margin": 0.05, "all methods": {"on_each_member's_sign": {"agree": 4, "disagree": 0}, "on_each_pair's_order": {"agree": 2, "disagree": 0, "too_close_to_tell": 4}}, "PBE0-D3(BJ) against ωB97M-V": {"on_each_member's_sign": {"agree": 4, "disagree": 0}, "on_each_pair's_order": {"agree": 5, "disagree": 0, "too_close_to_tell": 1}, "mean_difference": -0.16, "mean_absolute_difference_as_percent_of_the_mean_size": 4.1, "mean_absolute_difference_in_changes_between_members_as_percent_of_their_mean_size": 21.1}, "r²SCAN-D4 against ωB97M-V": {"on_each_member's_sign": {"agree": 4, "disagree": 0}, "on_each_pair's_order": {"agree": 2, "disagree": 0, "too_close_to_tell": 4}, "mean_difference": -0.21, "mean_absolute_difference_as_percent_of_the_mean_size": 5.3, "mean_absolute_difference_in_changes_between_members_as_percent_of_their_mean_size": 59.6}, "B2GP-PLYP-D3(BJ) against ωB97M-V": {"on_each_member's_sign": {"agree": 4, "disagree": 0}, "on_each_pair's_order": {"agree": 5, "disagree": 0, "too_close_to_tell": 1}, "mean_difference": -0.0475, "mean_absolute_difference_as_percent_of_the_mean_size": 1.2, "mean_absolute_difference_in_changes_between_members_as_percent_of_their_mean_size": 12.3}}}]}